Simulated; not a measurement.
{"formula": "ZnGe2F6", "space_group": "C2/c", "property": "effective masses", "method": {"name": "r²SCAN+rVV10 without spin–orbit coupling or phonons, as the bare bands' conductivity masses, averaged over each edge's carriers at 300 K", "program": "The DFT code and BoltzTraP2 26.3.1", "known_error": "In our tests against HSE06 with spin–orbit coupling, r²SCAN's mean masses were 8% off for the electrons of 12 semiconductors and 13% off for the holes of nine, which were mostly too light."}, "notes": ["A carrier's mass is the harmonic mean over directions.", "The distance to the next band is the least at one k-point, among the states within 0.1 eV of the edge.", "Coordinates of k are in the reciprocal axes of the conventional cell.", "The remaining notes are on the crystal's structure and ground state.", "The gap of a halide in r²SCAN+rVV10 is typically 25 to 35% too narrow, by our tests."], "caution": "The crystal's structure or ground state is in some doubt; see the notes after the results.", "values": {"electron_mass_mₑ": 2.2, "electron_masses_by_direction_mₑ": {"at 14° from a": 1.2, "along b": 3.3, "at 14° from the normal to the ab plane": 3.6}, "electron_density_of_states_mass_mₑ": 4.4, "effective_density_of_conduction_states_at_300_K_per_cm3": 2.3e+20, "conduction_bottom_at": "zone-boundary point k = (0, 1, 0)", "distance_to_the_next_conduction_band_eV": 0.0, "hole_mass_mₑ": 1.8, "hole_masses_by_direction_mₑ": {"at 15° from c": 1.0, "along b": 2.1, "at 15° from the normal to the bc plane": 5.1}, "hole_density_of_states_mass_mₑ": 2.1, "effective_density_of_valence_states_at_300_K_per_cm3": 7.5e+19, "valence_top_at": "zone-boundary point k = (0, 1, 0)", "distance_to_the_next_valence_band_eV": 0.36}, "structure": {"cell": {"a": 10.577, "b": 12.151, "c": 5.927, "beta": 126.97}, "sites": [["Zn", "4e", 0, 0.054, 0.25], ["Ge", "8f", 0.1818, 0.3806, 0.1847], ["F", "8f", 0.1039, 0.0698, 0.6863], ["F", "8f", 0.1856, 0.1489, 0.4117], ["F", "8f", 0.1494, 0.5157, 0.2664]], "relaxed_in": "r²SCAN+rVV10", "starting_structure": "a calculated one from the Alexandria database"}, "ground_state": {"method": "r²SCAN+rVV10", "program": "dft", "energy_above_hull_meV_per_atom": 120, "magnetic_order": "none"}, "notes_on_the_results": {"notes": ["The remaining notes are on the crystal's structure and ground state.", "The crystal's relaxation moved far from the starting structure."]}, "run_times": {"this_property": ["r²SCAN+rVV10 single point with band energies, 6 runs (18 atoms, 36 k-points): from 10 s (bands at 54 k-points) to 25 s (bands at 320 k-points) on 16 vCPUs (AMD EPYC), summing to 1.8 min.", "BoltzTraP2, band interpolation and Boltzmann transport (18 atoms, 4 bands, 815 irreducible k-points): 24 s on 4 vCPUs (Intel Xeon).", "Together these used 30 vCPU-minutes."]}}